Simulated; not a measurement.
{"formula": "K2Na4Co2O5", "space_group": "P4_2/mnm", "property": "dielectric response", "method": {"name": "r²SCAN+U (U = 2.3 eV on Co) finite displacements for the vibrations and the Born charges, by forces and Berry phases, and HSE06 perturbation theory for the electronic permittivity, at 0 K, in its magnetic order and averaged over that order's domains", "program": "dft", "known_error": "In our tests of this method on magnetic insulators in which HSE06 gave a value, most of them with a U, the electronic permittivity was typically 5% from the measured one (12 crystals, whose mean errors reached 10%), and the static one typically 7% (15, many measured at room temperature, whose mean errors reached 21%)."}, "notes": ["Perturbation theory here doesn't take r²SCAN with spin, so the electronic permittivity is HSE06's, on the same structure.", "The indices and the reflectance, at normal incidence, hold well below the gap and above the vibrations, and the polarisability is by Clausius and Mossotti's relation. A single permittivity is a mean over directions, and the single index and the reflectance follow from the mean electronic permittivity. The principal indices are listed lowest first, and the birefringence is their spread.", "Tensors have x along a and y in the plane of a and b, and a Born tensor is that of the atom at its site's listed position, with a row for each direction of the field. An element's sites are numbered in the structure's order.", "The listed frequencies are harmonic, at Γ and transverse, with each degenerate set given once, and a negative one is imaginary. Stability away from Γ wasn't calculated.", "The remaining notes are on the crystal's structure and ground state.", "In our tests on oxides, the gap in r²SCAN with a U missed measured ones by 0.5 eV on average, and was about as often too wide as too narrow.", "r²SCAN+U can choose the wrong magnetic order, or give one to a crystal that really has none."], "caution": "The crystal's structure or ground state is in some doubt; see the notes after the results.", "values": {"static_permittivity": null, "electronic_permittivity": 3.02, "ionic_permittivity": null, "refractive_index": 1.74, "principal_refractive_indices": [1.727, 1.727, 1.756], "birefringence": 0.028, "reflectance_below_the_gap": 0.072, "electronic_polarisability_Å3_per_formula_unit": 19.6, "static_permittivity_tensor": null, "electronic_permittivity_tensor": [[2.98, 0, 0], [0, 2.98, 0], [0, 0, 3.08]], "born_charges_e": [{"site": "K", "mean": 1.15, "tensor": [[1.22, 0.06, 0], [0.06, 1.22, 0], [0, 0, 1.0]]}, {"site": "Na1", "mean": 1.03, "tensor": [[1.04, -0.12, 0], [0.12, 1.04, 0], [0, 0, 1.02]]}, {"site": "Na2", "mean": 0.97, "tensor": [[0.92, 0.04, 0], [0.04, 0.92, 0], [0, 0, 1.07]]}, {"site": "Co", "mean": 1.37, "tensor": [[0.48, -1.13, 0], [-1.13, 0.48, 0], [0, 0, 3.14]]}, {"site": "O1", "mean": -1.89, "tensor": [[-1.94, 0.98, 0], [0.98, -1.94, 0], [0, 0, -1.8]]}, {"site": "O2", "mean": -1.78, "tensor": [[-1.34, -0.29, -0.48], [-0.29, -1.34, -0.48], [-0.18, -0.18, -2.67]]}], "infrared_active_frequencies_cm-1": [-25, 72, 106, 115, 149, 150, 181, 197, 216, 220, 236, 241, 262, 293, 336, 585, 628, 688], "permittivity_that_each_adds": null, "other_optical_frequencies_cm-1": [-34, 41, 64, 83, 88, 91, 98, 115, 120, 131, 133, 146, 168, 176, 184, 191, 192, 194, 203, 208, 213, 227, 235, 249, 258, 260, 274, 283, 300, 307, 308, 362, 634, 638, 670, 698], "highest_polar_longitudinal_frequency_cm-1": 735}, "structure": {"cell": {"a": 6.289, "c": 10.316}, "sites": [["K", "4f", 0.3042, 0.3042, 0], ["Na", "4d", 0, 0.5, 0.25], ["Na", "4e", 0, 0, 0.2207], ["Co", "4g", 0.2139, 0.7861, 0], ["O", "2a", 0, 0, 0], ["O", "8j", 0.2158, 0.2158, 0.3358]], "relaxed_in": "r²SCAN+U (U = 2.3 eV on Co)", "starting_structure": "a measured one from the Crystallography Open Database"}, "ground_state": {"method": "r²SCAN+U", "program": "dft", "energy_above_hull_meV_per_atom": 0, "magnetic_order": "antiferromagnetic"}, "notes_on_the_results": {"notes": ["The static permittivity is too unsure to count as a result. A vibration at Γ is imaginary, at 34i cm⁻¹, so in r²SCAN+U the crystal would distort, unless zero-point motion or heat holds it. The ions' response holds only at a minimum. Moving the atoms along the vibration at 34i cm⁻¹ would lower the space group to P2_1/c or C2/m, or further, depending on how its components are combined. From the electrons and the real vibrations alone, the static permittivity would be 8.58 in the plane of a and b and 7.32 along c, with a mean of 8.16. That leaves out a polar vibration that came out imaginary or at zero, so a real crystal's value may be far higher for a field along that vibration's dipole.", "The lowest optical vibration's kinetic energy is 64% K, 15% Co and 14% O, and the highest one's 77% O and 23% Co.", "By site, the lowest vibration's kinetic energy is 64% K, 15% Co and 14% O2.", "The structure's symmetry forbids piezoelectricity.", "For comparison, the crystal was relaxed again and calculated wholly in PBEsol, with a U of 3.32 eV on Co. Its volume there is 0.5% smaller. Its gap on the k-mesh is then 1.91 eV. That gives a mean electronic permittivity of 3.51 and no firm static one, with the lowest vibration at 20i cm⁻¹. That relaxation, and any run in PBEsol with phonons or Berry phases, count in this record's times, but not in its values.", "The remaining notes are on the crystal's structure and ground state.", "The lowest calculated mixture of competing phases rests on the fitted energy of Co, with which that metal's compounds are usually off by 0.1 eV for each of its atoms, and seldom by over 0.3. Alloys and other metal-rich compounds of Co are left out in r²SCAN+U, and one of them might lower the mixture."]}, "run_times": {"this_property": ["r²SCAN+U finite-difference Γ-point phonons with their ground state (26 atoms, 36 k-points, spin-polarised): 16 min on 16 vCPUs (AMD EPYC).", "r²SCAN+U single point with Berry-phase polarisation, 23 runs (26 atoms, 75 k-points, spin-polarised): 31 to 78 s each on 16 vCPUs, summing to 21 min.", "HSE06 single point (26 atoms, 18 k-points, spin-polarised): 4.3 min on 16 vCPUs (AMD EPYC).", "HSE06 DFPT permittivity and Born charges with their ground state (26 atoms, 18 k-points, further k-points of its own for the field's response, spin-polarised): 6.1 min on 32 vCPUs (AMD EPYC).", "PBEsol+U single point, 2 runs (26 atoms, 36 k-points, spin-polarised): 40 to 42 s each on 4 vCPUs (AMD EPYC).", "PBEsol+U single point (26 atoms, 100 k-points, spin-polarised): 25 s on 16 vCPUs (AMD EPYC).", "PBEsol+U search for the lowest filling of the orbitals (26 atoms, 8 k-points, spin-polarised, light settings): 51 s on 4 vCPUs (AMD EPYC).", "PBEsol+U relaxation (26 atoms, 36 k-points, spin-polarised, 6 steps): 27 s on 16 vCPUs (AMD EPYC).", "PBEsol+U single point with band energies, 2 runs (26 atoms, 100 k-points, spin-polarised): 27 s (bands at 10 k-points) and 40 s (bands at 39 k-points) on 16 vCPUs (AMD EPYC).", "PBEsol+U DFPT Γ-point phonons, permittivity and Born charges with their ground state (26 atoms, 36 k-points, further k-points of its own for the field's response, spin-polarised): 3.9 min on 16 vCPUs (AMD EPYC).", "Together these used 16 vCPU-hours."]}}